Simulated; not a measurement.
{"formula": "Zn2BeO3", "space_group": "Imm2", "property": "Seebeck coefficient against doping and temperature", "of": {"carriers": "holes"}, "method": {"name": "Boltzmann equation at a constant relaxation time, on r²SCAN's bands with spin–orbit coupling", "program": "The DFT code and BoltzTraP2 26.3.1", "known_error": "In our only tests with gaps over 1 eV in r²SCAN, on three oxides and TiCoSb, whose gaps reach 2.2 eV, it fell short of all 14 measured coefficients, typically by a third."}, "notes": ["BoltzTraP2 interpolated the bands from 245 k-points that symmetry leaves distinct, and misses further points near the edges by about 1 meV.", "Each mass is that of one parabolic band with as many holes and the same conductivity or Seebeck coefficient.", "While one sign of carrier conducts, the coefficient depends on how the relaxation time changes with energy, and not on its length. The second set of values has scattering in proportion to the density of states, which in doped crystals missed measurements by more, nearly always falling short, and sometimes had the wrong sign.", "Doping only moves the Fermi level in the static crystal's bands, which is crude at 10²¹ per cm³. Phonon drag and polarons are left out, and whether the crystal can be so doped or so heated isn't calculated.", "The remaining notes are on the crystal's structure and ground state.", "The gap of an oxide of Zn, Cd, In or tetravalent Sn in r²SCAN is often half the real one."], "caution": "Some of these results are doubtful; see the notes after them.", "values": {"net_doping_per_cm3": [1e+18, 1e+19, 1e+20, 1e+21], "seebeck_coefficient_microvolt_per_K": {"300 K": [598, 400, 213, 72], "600 K": [700, 502, 307, 136], "900 K": [765, 567, 371, 190]}, "seebeck_coefficient_with_scattering_by_density_of_states_microvolt_per_K": {"300 K": [528, 331, 148, 38], "600 K": [630, 432, 239, 77], "900 K": [690, 492, 296, 117]}, "seebeck_coefficient_by_axis_microvolt_per_K": {"a": {"300 K": [596, 399, 212, 69], "600 K": [693, 495, 300, 123], "900 K": [749, 551, 354, 170]}, "b": {"300 K": [574, 376, 184, 119], "600 K": [792, 596, 410, 298], "900 K": [926, 728, 532, 344]}, "c": {"300 K": [605, 407, 219, 80], "600 K": [711, 513, 319, 148], "900 K": [776, 578, 381, 198]}}, "conductivity_over_relaxation_time_1e18_per_ohm_m_s": {"300 K": [0.021, 0.21, 2.0, 15], "600 K": [0.017, 0.16, 1.6, 13], "900 K": [0.014, 0.14, 1.3, 12]}, "conductivity_over_relaxation_time_by_axis_1e18_per_ohm_m_s": {"a": {"300 K": [0.049, 0.49, 4.6, 34], "600 K": [0.037, 0.37, 3.6, 29], "900 K": [0.029, 0.29, 2.8, 24]}, "b": {"300 K": [0.0017, 0.017, 0.15, 0.65], "600 K": [0.0014, 0.014, 0.14, 1.6], "900 K": [0.0022, 0.022, 0.23, 2.7]}, "c": {"300 K": [0.014, 0.14, 1.3, 11], "600 K": [0.011, 0.11, 1.1, 9.9], "900 K": [0.0098, 0.098, 0.97, 9.0]}}, "fermi_level_below_the_valence_band_top_eV": {"300 K": [-0.12, -0.06, 0.01, 0.13], "600 K": [-0.3, -0.18, -0.05, 0.1], "900 K": [-0.5, -0.32, -0.14, 0.06]}, "conductivity_mass_in_electron_masses": {"300 K": [1.3, 1.3, 1.4, 1.9], "600 K": [1.7, 1.7, 1.8, 2.1], "900 K": [2.1, 2.1, 2.1, 2.4]}, "seebeck_mass_in_electron_masses": {"300 K": [2.2, 2.2, 2.3, 2.5], "600 K": [2.5, 2.5, 2.5, 2.7], "900 K": [2.7, 2.7, 2.8, 2.9]}, "highest_power_factor_over_relaxation_time_1e10_W_per_m_K2_s": {"300 K": 10, "600 K": 25, "900 K": 43}, "doping_at_that_power_factor_per_cm3": {"300 K": 3e+20, "600 K": 8e+20, "900 K": 1e+21}, "seebeck_coefficient_at_that_power_factor_microvolt_per_K": {"300 K": 139, "600 K": 151, "900 K": 190}, "gap_of_these_bands_eV": 2.32}, "structure": {"cell": {"a": 2.985, "b": 9.104, "c": 4.371}, "sites": [["Zn", "4d", 0, 0.3382, 0], ["Be", "2a", 0, 0, 0.0028], ["O", "2b", 0, 0.5, 0.298], ["O", "4d", 0, 0.1483, 0.2114]], "relaxed_in": "r²SCAN", "starting_structure": "a calculated one from the Alexandria database"}, "ground_state": {"method": "r²SCAN", "program": "dft", "energy_above_hull_meV_per_atom": 64, "magnetic_order": "none"}, "notes_on_the_results": {"notes": ["The bands have a gap of 2.32 eV, against a gap of 2.32 eV without spin–orbit coupling.", "Within 0.3 eV of their top, the valence bands have maxima at Γ (one valley) and at Γ (one valley, 0.20 eV lower).", "The values without an axis are for grains of all orientations side by side. It can conduct under 5% as well along b as it does at best, so the coefficient there is of little use.", "The highest power factor is sought among the dopings of 10¹⁷ to 10²¹ per cm³ that give the coefficient the carriers' own sign, and leave the Fermi level within 0.5 eV of the gap. At 900 K it is still rising at one of those limits."]}, "run_times": {"this_property": ["r²SCAN+SOC single point with band energies, 2 runs (6 atoms, 144 k-points): 13 s (bands at 112 k-points) and 13 s (bands at 100 k-points) on 16 vCPUs (Intel Xeon).", "r²SCAN+SOC single point with band energies (6 atoms, 144 k-points, bands at 61 k-points): 19 s on 4 vCPUs (Intel Xeon).", "BoltzTraP2, band interpolation and Boltzmann transport (6 atoms, 10 bands, 245 irreducible k-points): 18 s on 4 vCPUs (AMD EPYC).", "BoltzTraP2, band interpolation and search for valleys (6 atoms, 10 bands, 245 irreducible k-points): 10 s on 4 vCPUs (AMD EPYC).", "Together these used 10 vCPU-minutes."]}}